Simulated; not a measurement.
{"formula": "Hf8Rh2O", "space_group": "C2/m", "property": "plasma frequency and Fermi velocity", "method": {"name": "r²SCAN", "program": "The DFT code and BoltzTraP2 26.3.1", "known_error": "In our tests on 28 metals, its plasma frequencies missed the measured ones by 13% in the median and were mostly too high, most of all in the magnets Fe and FeSn, at 1.7 and 2.6 times the measured."}, "notes": ["BoltzTraP2 interpolated the bands from 791 irreducible k-points. The sums over the Fermi surface are at 300 K, without spin–orbit coupling. The plasma frequency is Drude's, unscreened. All electrons are taken to have one mean free path λ, which isn't calculated. Correlations that make electrons heavier are left out."], "values": {"plasma_frequency_eV": 2.71, "rms_fermi_velocity_1e5_m_per_s": 2.54, "resistivity_times_mean_free_path_1e-16_ohm_m2": 19.1, "lowest_plasma_frequency_eV": 1.68, "highest_plasma_frequency_eV": 3.57, "resistivity_times_mean_free_path_along_best_axis_1e-16_ohm_m2": 12.0, "resistivity_times_mean_free_path_along_worst_axis_1e-16_ohm_m2": 39.2}, "structure": {"cell": {"a": 16.258, "b": 3.273, "c": 7.856, "beta": 98.63}, "sites": [["Hf", "4i", 0.0897, 0, 0.5382], ["Hf", "4i", 0.1455, 0, 0.0027], ["Hf", "4i", 0.2963, 0, 0.6578], ["Hf", "4i", 0.483, 0, 0.7942], ["Rh", "4i", 0.3149, 0, 0.2328], ["O", "2a", 0, 0, 0]], "relaxed_in": "r²SCAN", "starting_structure": "a calculated one from the Alexandria database"}, "ground_state": {"method": "r²SCAN", "program": "dft", "energy_above_hull_meV_per_atom": 51, "magnetic_order": "none"}, "notes_on_the_results": {"notes": ["The plasma frequency is 3.57 eV along b, 2.55 along c and 1.68 normal to the bc plane, with a root mean square of 2.71. On their own k-mesh, these sums have 0.82 states per eV and atom at the Fermi level.", "The resistivity times λ is 12.0 × 10⁻¹⁶ Ω m² along b, 20.6 along c and 39.2 normal to the bc plane, with a harmonic mean of 19.1."]}, "run_times": {"this_property": ["r²SCAN single point with band energies, 5 runs (11 atoms, 240 k-points): from 23 s (bands at 111 k-points) to 54 s (bands at 320 k-points) on 16 vCPUs (Intel Xeon), summing to 3.5 min.", "BoltzTraP2, band interpolation and Boltzmann transport, 3 runs (11 atoms, 8 bands): from 4 s (111 irreducible k-points) to 5 s (305 irreducible k-points) on 4 vCPUs (AMD EPYC), summing to 13 s.", "Together these used 57 vCPU-minutes."]}}